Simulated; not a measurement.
{"formula": "NbSe2Cl2", "space_group": "P-1", "property": "large polarons", "method": {"name": "r²SCAN+rVV10, by Fröhlich's model and Feynman's solution of it, from the band masses, the Born charges and the vibrations at Γ, with the response to a field in r²SCAN", "program": "dft", "known_error": "In our tests on six simple semiconductors and halides, the electrons' coupling lay within 20% of the value that follows from measurements in five (listed by Devreese, arXiv:cond-mat/0004497) and was half of it in CuCl (whose measured phonon we took from memory), and holes, edges of d or f bands and compounds of Pb, Bi or Po weren't tested."}, "notes": ["Spin–orbit coupling is left out. Where an edge is made of the levels of Se, other than s levels, it can change that carrier's mass severalfold, and the other values change with the mass.", "Masses are in electron masses, at the polar phonons' energy from each band edge, and α is the Fröhlich coupling. The model leaves out short-range forces, which can trap a carrier whatever its α.", "Here k is in the reciprocal vectors of the cell that is given.", "The remaining notes are on the crystal's structure and ground state.", "The gap in r²SCAN+rVV10 is typically 20 to 30% too narrow, by our tests."], "caution": "Some of these results are doubtful; see the notes after them.", "structure": {"cell": {"a": 6.346, "b": 6.54, "c": 7.294, "alpha": 66.94, "beta": 68.6, "gamma": 60.99}, "sites": [["Nb", "2i", 0.128, 0.2427, -0.0001], ["Se", "2i", 0.0837, 0.6048, 0.6672], ["Se", "2i", 0.2684, 0.4539, 0.1455], ["Cl", "2i", 0.1594, 0.9871, 0.7836], ["Cl", "2i", 0.4229, 0.8534, 0.2175]], "relaxed_in": "r²SCAN+rVV10", "starting_structure": "a measured one from the Crystallography Open Database"}, "values": {"electron_frohlich_coupling": null, "electron_polaron_binding_meV": null, "electron_polaron_mass_m_e": null, "hole_frohlich_coupling": 1.28, "hole_polaron_binding_meV": 40, "hole_polaron_mass_m_e": 3.4, "mean_longitudinal_polar_phonon_meV": 31}, "ground_state": {"method": "r²SCAN+rVV10", "program": "dft", "energy_above_hull_meV_per_atom": 0, "magnetic_order": "none"}, "notes_on_the_results": {"notes": ["ε∞ is 5.67 and ε₀ is 7.02, and 1/ε∞ − 1/ε₀, as a mean over directions, is 0.0321. The longitudinal polar modes that screen most lie between 22 and 37 meV.", "Electrons, at a point near k = (0.07, 0.54, 0.24): the conductivity mass is 1.3, and α uses ⟨√m⟩² = 1.8. Summed over the polar modes, α is 0.85, and with a mean phonon of 31 meV the length √(ħ/2mω) is 8.2 Å. The polaron is bound by 26.7 meV, and its mass is 1.6. With the band's anisotropy, the coupling is taken to add to the polaron's mass as α = 1.33 would in a round band. By direction and band, the masses run from about 0.51 to 5.3 or more, so one mass stands for them only roughly. None of these numbers for the electrons counts as a value, since in r²SCAN+rVV10 another valley at Γ, or a flat stretch of the band, lies within 0.05 eV of their edge, and the model leaves that out.", "Holes, at a point near k = (0.05, 0.42, 0.5): the conductivity mass is 2.5, and α uses ⟨√m⟩² = 3.2. Summed over the polar modes, α is 1.28, and with a mean phonon of 31 meV the length √(ħ/2mω) is 6.2 Å. The polaron is bound by 40.1 meV, and its mass is 3.4. With the band's anisotropy, the coupling is taken to add to the polaron's mass as α = 1.61 would in a round band. By direction and band, the masses run from about 1.0 to 9.0 or more, so one mass stands for them only roughly.", "With so narrow a calculated gap, ε∞ and a light band's mass can be far off, and the polarons' values with them."]}, "run_times": {"this_property": ["r²SCAN+rVV10 finite-difference Γ-point phonons with their ground state (10 atoms, 100 k-points): 2.9 min on 16 vCPUs (Intel Xeon).", "r²SCAN DFPT permittivity and Born charges with their ground state (10 atoms, 100 k-points, further k-points of its own for the field's response): 3.0 min on 4 vCPUs (Intel Xeon 6975P-C).", "r²SCAN+rVV10 single point with band energies, 2 runs (10 atoms, 48 k-points, bands at 393 k-points): 14 to 15 s each on 16 vCPUs (AMD EPYC).", "r²SCAN+rVV10 single point with band energies, 7 runs (10 atoms, 48 k-points): from 8 s (bands at 1 k-point) to 12 s (bands at 7 k-points) on 4 vCPUs (AMD EPYC), summing to 74 s.", "Together these used 71 vCPU-minutes."]}}